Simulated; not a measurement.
{"property": "core-level binding energies and their shifts (XPS)", "surface": "bare amorphous Al₂O₃", "species": "NH3 (ammonia), adsorbed whole. Its N is bonded to 1 Al of the surface.", "structure_from": "r²SCAN+rVV10 in our DFT code relaxed it, after a search with a learned potential. It's the lowest structure found in which the adsorbate stays whole, and its reactions, which may lead lower, weren't searched for. In that functional it lies at -1.61 eV from the clean slab and the free adsorbate.", "series": ["Core levels after adsorption of the hydrides of C, N, O and F on bare amorphous Al₂O₃, changing the element", "Core levels after adsorption of NHx on bare amorphous Al₂O₃, changing the number of H", "Core levels after adsorption of NH3 on bare Al₂O₃, changing its form and face", "Core levels after adsorption of NH3 on amorphous Al₂O₃, changing how the surface is ended"], "slab": "The slab was cut from a glass that the learned potential PET-MAD-S 1.6 quenched from the melt, and that r²SCAN+rVV10 relaxed to zero stress. Its lower part is held, and carries three split water molecules. That potential placed the water, and annealed the slab, and r²SCAN+rVV10 then chose among several forms. Here its cell has 36 Al, 57 O, 9 H and N in all, on 1.11 nm², which makes 0.90 of the added species per nm². This is one patch of 1.1 nm² of one glass, whose sites differ from each other and from other patches'.", "definition": "A binding energy is the energy that takes one electron out of that atom's core shell, with the other electrons relaxed and the nuclei held, as in the main line of an X-ray photoelectron spectrum (XPS). It counts from the clean face's vacuum level, with the substrate's own lines held where they are on the clean face, as spectra are aligned in practice. A measured spectrum counts from the sample's Fermi level, and so lies several eV lower, so it's the distances between the lines here, the substrate's included, that compare with one. A shift is this line less the other, so that a positive one is a higher binding energy. Its initial-state part is the change in the depth of the shell's Kohn–Sham level without a hole, and its final-state part is the rest, which is negative where the hole is better screened. Satellites, multiplets and vibrations are left out.", "method": "Plane-wave PAW DFT in VASP 6.6.1, in r²SCAN, HSE06 and PBEsol, all on that one structure, with a cutoff of 450 eV, real-space projectors, Gaussian smearing of 0.05 eV, the Γ point, and the Coulomb kernel cut off across the vacuum. The PAW files are Al_GW, O, H and N_GW. Each energy is the difference of two self-consistent total energies, with and without the hole (ΔSCF). The hole is spherical and has no spin, and the rest of the core is frozen. The runs have no spin. The electron leaves the slab. Our own classical correction turns the thin slab, with a hole in every cell, into a thick solid with one hole. It treats the hole as a charge in a layered dielectric (after Komsa and Pasquarello, Phys. Rev. Lett. 110, 095505, 2013), whose permittivity is the slab's own answer to a field in r²SCAN. With a hole the bands' fillings are held, with few or no empty bands, so VASP's warnings of too few bands and of their order are expected. The energy is minimised until a step gains under 3 meV, or for at most 16 steps (twice, if those still gain over 30), in PBEsol from the ground state's orbitals, and then in each other functional from the last one's. That aims at the state which grows out of the ground state, though where the hole pulls an empty level down, electrons can drift into it. Charges are Bader's, from critic2, and count the hole's own. They're only a rough guide to a shift, since a hole makes its atom's basin swell, and the border between two atoms of one element moves easily. So a species' gain of Bader electrons overstates what the hole draws from the slab, most of all where its atom is bonded to the surface. A bond here is a distance within about 0.4 Å of the sum of two covalent radii.", "scale": "The calculation gives only differences, so each functional is made to match one measured line of each element, which no shift depends on: N 1s at 405.52 eV in NH3 gas (as given by Jana and Herbert, 2023); Al 2p3/2 at 72.7 eV from the Fermi level in aluminium (as given by Preobrajenski et al., 2021), with HSE06 made to match r²SCAN on AlCl3 gas instead; O 1s at 539.9 eV in H2O gas (as given by Ozaki et al., 2016). ", "known_errors": "Our lab check was on OH, water and small molecules on oxides, half of them on TiO₂. r²SCAN missed 14 measured shifts between two lines of one element in one sample by 0.30 eV on average, or 11% of their mean size (HSE06 by 0.31 eV and PBEsol by 0.29 eV), and by 1.1 at most, and had the right sign in 14 of the 14 of 0.2 eV or more. It missed 4 distances between lines of unlike elements by 0.34 eV on average, or 0.16% (HSE06 by 0.26 eV and PBEsol by 0.53 eV), and by 0.5 at most. That met our own marks. The scale of Al is set in a metallic crystal, and carries over to other materials less well. On such scales r²SCAN's binding energies of gases were off from measurements by -0.1 to +0.1 eV for Sn, -1.2 to -0.3 eV for Ti, -1.1 to -0.3 eV for Cr, +0.3 to +0.4 eV for Fe and +0.2 to +0.9 eV for Co (at most 0.3%), and no other element was tested. A distance between such a line and another element's has that error too, and shifts between like compounds should be surer. On the molecules by which we chose the PAW files, r²SCAN's shifts differed on average from those of all-electron PySCF, whose whole core relaxes, by 0.04 eV for N (1%; 8 molecules; 0.02 eV in the final-state part alone), 0.15 eV for Al (6%; 6 molecules; 0.09 eV in the final-state part alone) and 0.03 eV for O (2%; 8 molecules; 0.05 eV in the final-state part alone). In tests on a few insulators and semiconductors, a line moved by 0.03 eV on average and 0.16 at most with the holes twice as far apart, at the same coverage (21 holes, in PBEsol); by 0.03 eV on average and 0.10 at most with a thicker slab (9 holes, in PBEsol); by 0.01 eV on average and 0.08 at most with a finer k-mesh (15 holes, in PBEsol); by 0.03 eV on average and 0.13 at most with a cutoff of 600 eV and exact projectors (9 holes, in r²SCAN). Between our thin slabs of one compound, the distance of the substrate's own lines from each other varies by up to about 0.4 eV (0.7 in SrTiO₃). No shift of a surface species from a free molecule was checked against measurements, and such a one also has the error of the face's vacuum level. The lines are for this coverage, and include the field of the species in the other cells. In three PBEsol tests outside metals, a quarter of the coverage moved a line by 0.14 to 0.37 eV, or 14 to 27% of the species' change to the vacuum level. A line also depends on its structure: bonds 0.02 Å shorter moved one molecule's Hf 4f by 0.22 eV.", "substrate": {"about": "Its own lines are of a hole on one atom near the clean slab's middle, which is only 4 Å under its outermost atoms, moved by their initial-state shifts to the mean of that element's atoms there.", "binding_energy_eV": {"Al 2p3/2": {"r²SCAN": 80.01, "HSE06": 79.96, "PBEsol": 79.77}, "O 1s": {"r²SCAN": 536.87, "HSE06": 536.83, "PBEsol": 536.89}}, "standard_deviation_of_those_atoms'_levels_in_r²SCAN_eV": {"Al": 0.31, "O": 0.49}, "electronic_permittivity_in_the_slab's_middle_in_r²SCAN": 2.8, "change_of_the_vacuum_level_from_the_clean_face's_in_r²SCAN_eV": -1.31}, "lines": [{"line": "N 1s", "atom": "N1", "which_is": "N in NH3, bonded to 3 H, and to Al of the surface", "atoms_like_it_with_itself": 1, "bond_lengths_ang": {"H": [1.01, 1.02, 1.02], "surface Al": [2.0]}, "height_over_the_clean_face's_outermost_heavy_atom_ang": 1.5, "binding_energy_eV": {"r²SCAN": 407.71, "HSE06": 407.77, "PBEsol": 407.59}, "shifts": [{"from": "free NH3's N bonded to 3 H", "eV": {"r²SCAN": 2.19, "HSE06": 2.25, "PBEsol": 2.07}, "initial-state_part_in_r²SCAN_eV": 3.33, "final-state_part_in_r²SCAN_eV": -1.14}], "in_r²SCAN": {"bader_charge_without_and_with_the_hole_e": [-1.34, -1.42], "species'_gain_of_bader_electrons_with_the_hole": 0.12, "correction_for_the_hole's_images_already_included_eV": 3.04}}, {"line": "Al 2p3/2", "atom": "Al2", "which_is": "surface Al bonded to 3 O, and to N of the species", "atoms_like_it_with_itself": 1, "bond_lengths_ang": {"O": [1.69, 1.7, 1.8], "species N": [2.0]}, "height_over_the_clean_face's_outermost_heavy_atom_ang": -0.2, "binding_energy_eV": {"r²SCAN": 79.38, "HSE06": 79.34, "PBEsol": 79.23}, "shifts": [{"from": "the substrate's own line", "eV": {"r²SCAN": -0.63, "HSE06": -0.62, "PBEsol": -0.54}, "initial-state_part_in_r²SCAN_eV": -1.03, "final-state_part_in_r²SCAN_eV": 0.4}], "in_r²SCAN": {"bader_charge_without_and_with_the_hole_e": [2.46, 2.92], "correction_for_the_hole's_images_already_included_eV": 2.76}}], "agreement_of_the_functionals": {"shifts_whose_sign_they_agree_on": 2, "shifts_whose_sign_they_disagree_on": 0, "their_mean_span": "0.14 eV, or 10% of the shifts' mean size"}, "clean_face's_top_atoms'_binding_energies_in_r²SCAN_eV": ["Al bonded to 4 O, 1.8 Å deep: 80.06", "Al bonded to 5 O, 0.9 Å deep: 79.80", "Al bonded to 5 O, 2.2 Å deep: 80.39", "Al bonded to 3 O, 0.5 Å deep: 79.98"], "structure": {"about": "In Å, with z along the outward normal. The atoms with lines are numbered, and the rest of the species and the slab's nearest atoms follow.", "cell_ang": [[10.363, 0.0, 0.0], [-0.074, 10.699, 0.0], [0.0, 0.0, 23.0]], "atoms": ["N1 0.00 0.00 0.00", "Al2 -0.57 0.88 -1.70", "H -0.49 -0.89 0.00", "H 0.99 -0.19 0.09", "H -0.30 0.51 0.82", "O -2.25 0.83 -1.51", "O 0.53 2.14 -2.02", "O 0.05 -0.40 -2.81", "O -2.32 -1.74 -2.16", "Al -3.29 -0.22 -2.46", "Al -1.14 -1.33 -3.72", "Al 1.72 -0.60 -3.23", "Al 2.02 2.39 -2.83", "O -2.51 -0.16 -4.11", "O -0.56 1.37 -5.11", "O 2.87 0.71 -2.70"]}, "run_times": ["the ground state of a slab in VASP, in PBEsol and then r²SCAN and then HSE06, with its answer to a field (103 atoms): 904 s on 16 vCPUs (AMD EPYC).", "a core hole of a slab in VASP, in PBEsol and then r²SCAN and then HSE06, 2 runs (103 atoms): 463 to 559 s each on 16 vCPUs (AMD EPYC)."]}